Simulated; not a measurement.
{"formula": "ScZrTiIn", "space_group": "P4/nmm", "property": "electric field gradients and quadrupole couplings", "method": {"name": "r²SCAN", "program": "dft", "known_error": "In our tests on 74 crystals, none a known magnet or with a U, 83 quadrupole couplings lay typically 10% from the measured ones, but small ones can be far off, and in four salts with nearly degenerate d orbitals Fe's Mössbauer splittings were mostly 1.6 to 3 times too large."}, "notes": ["The gradients are for atoms at rest. Vzz is the tensor's principal value of largest size. A coupling is the size of eQVzz/h, for the isotope's tabulated quadrupole moment Q (Stone, IAEA, INDC(NDS)-0833, 2021).", "Spin–orbit coupling is left out, which can move the gradients at and beside In. In our tests it moved some heavy elements' by next to nothing, and Bi's in Bi₂Se₃ by over half.", "The gradients are those of the magnetic state, whose order, uneven filling of the orbitals or slight distortion can give a site a gradient or an asymmetry that the structure's symmetry forbids. Where it makes a site's atoms differ, the largest is given. An NQR line leaves out the hyperfine field of that order, which would split it.", "The remaining notes are on the crystal's structure and ground state.", "r²SCAN can give a metal moments that are too large, or that the real one lacks, and can choose the wrong order."], "caution": "Some of these results are doubtful; see the notes after them.", "values": {"sites": {"Sc": {"Vzz_1e21_V_per_m2": -1.49, "asymmetry": 0.07, "isotope": "45Sc", "quadrupole_coupling_size_MHz": 7.93, "highest_NQR_line_MHz": 1.7}, "Zr": {"Vzz_1e21_V_per_m2": -2.37, "asymmetry": 0.2, "isotope": "91Zr", "quadrupole_coupling_size_MHz": 10.1, "highest_NQR_line_MHz": 3.01}, "Ti": {"Vzz_1e21_V_per_m2": 0.56, "asymmetry": 0.31, "isotope": "49Ti", "quadrupole_coupling_size_MHz": 3.35, "highest_NQR_line_MHz": 0.71}, "In": {"Vzz_1e21_V_per_m2": 6.71, "asymmetry": 0.04, "Vzz_axis": "along c", "isotope": "115In", "quadrupole_coupling_size_MHz": 125, "highest_NQR_line_MHz": 20.9}}}, "structure": {"origin_choice": 2, "cell": {"a": 4.313, "c": 9.139}, "sites": [["Sc", "2a", 0.75, 0.25, 0], ["Zr", "2c", 0.25, 0.25, 0.2654], ["Ti", "2b", 0.75, 0.25, 0.5], ["In", "2c", 0.25, 0.25, 0.7371]], "relaxed_in": "r²SCAN", "starting_structure": "a calculated one from the Alexandria database"}, "ground_state": {"method": "r²SCAN", "program": "dft", "energy_above_hull_meV_per_atom": 97, "magnetic_order": "antiferromagnetic"}, "notes_on_the_results": {"notes": ["By Löwdin's projections, In's p orbital along the axis of Vzz holds 0.94 electrons, and the two across it 0.94 each on average. These counts move charge from anions to cations, so they compare only between sites with like neighbours, and to about 0.03 electron. In our tests an imbalance of under 0.2 electron followed the gradient poorly.", "At Sc, Zr and Ti, a coarser mesh of k-points may change the gradient by up to a quarter, or by 0.04 × 10²¹ V/m² where it is small.", "The remaining notes are on the crystal's structure and ground state.", "In its magnetic order, a distortion strains the crystal by up to 0.7% and shifts atoms by up to 0.03 Å, which is averaged out in the structure that is given."]}, "run_times": {"this_property": ["r²SCAN single point with electric field gradients, 2 runs (16 atoms, spin-polarised): 2.9 min (550 k-points) and 3.4 min (252 k-points) on 16 vCPUs (Intel Xeon).", "r²SCAN single point (16 atoms, 256 k-points, spin-polarised): 2.2 min on 16 vCPUs (Intel Xeon).", "Together these used 2.3 vCPU-hours."]}}